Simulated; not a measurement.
{"formula": "C13H18N2O6", "space_group": "P-1", "property": "Bader charges", "method": {"name": "r²SCAN+rVV10, with Bader's analysis of the density", "program": "our DFT code", "known_error": "In our tests on over 100 crystals, our DFT code's and VASP's mean charges of an element differed by 0.01 e in the median, and by about 0.3 e at most, in perchlorates, where our DFT code's match a calculation with all the electrons."}, "notes": ["Sites are numbered by element in the order of the structure's list, and are given only where an element's atoms differ by 0.05 e or more.", "A Bader charge is not an oxidation state: in a salt it's usually smaller, and in an alloy it also counts how the atoms share the space.", "Our own script averages the atoms' charges, and gives any maximum of the density on a bond between two like atoms of a non-metal or metalloid to those atoms.", "The remaining notes are on the crystal's structure and ground state.", "In a crystal of molecules, the gap in r²SCAN+rVV10 was typically 35 to 45% narrower than by G₀W₀ in our tests."], "values": {"mean_charges_e": {"C": 0.45, "H": 0.24, "O": -1.26, "N": -1.32}, "charges_of_unlike_sites_e": {"C1": 1.5, "C2": 0.02, "C3": -0.01, "C4": -0.02, "C5": -0.03, "C6": 0.35, "C7": 0.59, "C8": 0.36, "C9": 0.0, "C10": 1.56, "C11": -0.02, "C12": 1.61, "C13": -0.03, "H1": 0.07, "H2": 0.04, "H3": 0.05, "H4": 0.08, "H5": 0.64, "H6": 0.65, "H7": 0.63, "H8": 0.05, "H9": 0.05, "H10": 0.1, "H11": 0.06, "H12": 0.02, "H13": 0.66, "H14": 0.49, "H15": 0.05, "H16": 0.08, "H17": 0.51, "H18": 0.08, "O1": -1.27, "O2": -1.28, "O3": -1.23, "O4": -1.26, "O5": -1.23, "O6": -1.27, "N1": -1.29, "N2": -1.36}, "mean_basin_volumes_Å3": {"C": 8.5, "H": 4.7, "O": 17.0, "N": 13.8}}, "structure": {"cell": {"a": 6.295, "b": 6.484, "c": 16.368, "alpha": 96.99, "beta": 98.12, "gamma": 91.09}, "sites": [["C", "2i", 0.0275, 0.4955, 0.1614], ["C", "2i", 0.0381, 0.1929, 0.9029], ["C", "2i", 0.135, 0.6521, 0.1185], ["C", "2i", 0.1644, 0.3242, 0.6321], ["C", "2i", 0.197, 0.5032, 0.5969], ["C", "2i", 0.25, 0.3055, 0.8953], ["C", "2i", 0.3413, 0.2203, 0.6678], ["C", "2i", 0.3368, 0.6166, 0.8265], ["C", "2i", 0.4053, 0.5822, 0.596], ["C", "2i", 0.4087, 0.7736, 0.9033], ["C", "2i", 0.4197, 0.5234, 0.369], ["C", "2i", 0.4438, 0.7679, 0.5572], ["C", "2i", 0.4502, 0.702, 0.3335], ["H", "2i", 0.0034, 0.262, 0.632], ["H", "2i", 0.0144, 0.0524, 0.8583], ["H", "2i", 0.0378, 0.1479, 0.9647], ["H", "2i", 0.0611, 0.5841, 0.5695], ["H", "2i", 0.0866, 0.182, 0.2644], ["H", "2i", 0.1646, 0.0023, 0.6978], ["H", "2i", 0.1756, 0.1151, 0.3514], ["H", "2i", 0.1879, 0.5696, 0.0629], ["H", "2i", 0.2781, 0.7228, 0.1582], ["H", "2i", 0.2632, 0.702, 0.7768], ["H", "2i", 0.2584, 0.465, 0.3708], ["H", "2i", 0.3342, 0.3774, 0.9556], ["H", "2i", 0.3168, 0.9702, 0.4925], ["H", "2i", 0.3026, 0.1827, 0.1359], ["H", "2i", 0.3601, 0.2038, 0.8653], ["H", "2i", 0.3159, 0.7865, 0.3069], ["H", "2i", 0.3506, 0.0157, 0.0463], ["H", "2i", 0.4738, 0.5388, 0.8042], ["O", "2i", 0.0765, 0.0725, 0.3003], ["O", "2i", 0.1176, 0.3527, 0.195], ["O", "2i", 0.2724, 0.8479, 0.5196], ["O", "2i", 0.2906, 0.8083, 0.9574], ["O", "2i", 0.3198, 0.0481, 0.7035], ["O", "2i", 0.3725, 0.1556, 0.4417], ["N", "2i", 0.1827, 0.4677, 0.8436], ["N", "2i", 0.4014, 0.1299, 0.0945]], "relaxed_in": "r²SCAN+rVV10", "starting_structure": "a measured one from the Crystallography Open Database"}, "ground_state": {"method": "r²SCAN+rVV10", "program": "our DFT code", "energy_above_hull_meV_per_atom": 129, "magnetic_order": "none"}, "notes_on_the_results": {"notes": ["The remaining notes are on the crystal's structure and ground state.", "Its volume ends 6% smaller than in the measured structure from which it began. The calculation leaves out thermal and zero-point expansion."]}, "run_times": {"this_property": ["Our DFT code, r²SCAN+rVV10 single point with Bader charges (78 atoms, 60 k-points): 65 s on 16 vCPUs (Intel Xeon)."]}}